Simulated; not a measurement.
{"formula": "FeRh3", "space_group": "P6_3/mmc", "property": "magnetic ground state among collinear orders", "method": {"name": "r²SCAN", "program": "dft", "known_error": "On metals of V to Ni other than oxides and halides in our tests, it told rightly whether a magnet has a net moment or is an antiferromagnet in 82 of 96, made strong magnets' net moments 14% too large on average, and gave moments to 13 of 22 that have no magnetic order. Its competing phases and elements may have used any of our builds. Put on one zero, their energies agreed within 0.13 meV per atom in nine of ten, but about one magnetic run in fifty ended in another state."}, "notes": ["The moments are spins alone, and a site's is that within a sphere whose radius is about 0.4 of its atom's shortest bond.", "r²SCAN puts the magnetic metals Cr, Fe and Co too low in energy beside many of their compounds, so one that has been made can seem unstable, most of all where that element is among its competing phases.", "Plain r²SCAN's moments in the antiferromagnetic metals that we tested were about right where the measured ones are large, but 1 to 2 μB too high where those are about 2 μB or less. Plain r²SCAN also gives moments, small or large, to many metals that have no magnetic order."], "caution": "Some of these results are doubtful; see the notes after them.", "structure": {"cell": {"a": 5.366, "c": 4.317}, "sites": [["Fe", "2c", "1/3", "2/3", 0.25], ["Rh", "6h", 0.832, 0.664, 0.25]], "relaxed_in": "r²SCAN", "starting_structure": "a calculated one from the Materials Project"}, "values": {"magnetic_order": "antiferromagnetic", "kind_of_order_is_decided_in_this_method": true, "net_moment_μB_per_formula_unit": 0.0, "site_moments_μB": {"Fe": [3.36, -3.36], "Rh": [0.37, -0.37, 0.16, -0.16]}, "list_of_orders": [{"order": "the ground state's order (spins opposed in 1/3 of the Fe–Fe pairs at 3.78 Å, 2/3 at 5.37 Å and 2/3 at 6.57 Å)", "energy_meV_per_magnetic_atom": -71}, {"order": "spins opposed in 1/3 of the Fe–Fe pairs at 3.78 Å, 2/3 at 5.37 Å and all at 6.57 Å", "energy_meV_per_magnetic_atom": -63}, {"order": "spins opposed in 2/3 of the Fe–Fe pairs at 3.78 Å, 2/3 at 5.37 Å and none at 6.57 Å", "energy_meV_per_magnetic_atom": -49}, {"order": "parallel spins", "energy_meV_per_magnetic_atom": 0}, {"order": "spins opposed in all of the Fe–Fe pairs at 3.78 Å, none at 5.37 Å and all at 6.57 Å", "energy_meV_per_magnetic_atom": 51}]}, "ground_state": {"method": "r²SCAN", "program": "dft", "energy_above_hull_meV_per_atom": 20}, "notes_on_the_results": {"notes": ["By their coarse meshes of k-points, the list's energies can be several meV off.", "Spins are opposed in 1/3 of the Fe–Fe pairs at 3.78 Å and in none at 4.32 Å. The spins form (110) layers 2.7 Å apart, two up and two down.", "This is the lowest state found from nine collinear starts. The list's distances and energies, per Fe, are from rougher runs with fewer k-points, on the structure relaxed from parallel spins. With the two compared states relaxed and with the full k-points, this state lies 73 meV per Fe below parallel spins. The list leaves out further states, from +0.5 up."]}}